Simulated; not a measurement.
{"material": "Ni₂Ge on O-terminated diamond(001)", "family": "contacts to diamond", "design": {"semiconductor": "diamond", "face": "(001)", "contact": "Ni2Ge", "termination": "O"}, "name": "Ni₂Ge on O-terminated diamond(001)", "semiconductor": "diamond", "semiconductor_face": "(001)", "contact": "Ni2Ge", "contact_structure": "Co₂Si type", "contact_space_group": "Pnma", "spin": "none, so any magnetic order is left out", "terminating_element": "O", "segregated_element": null, "method": "Periodic cells of alternating semiconductor and contact, each with two interfaces and its own orientation of the contact, which takes the strain. The learned potential PET-MAD chose each cell's endings and arrangement. Our DFT code then relaxed all but the semiconductor's middle in r²SCAN (PAW, 480 eV). A barrier joins r²SCAN's Fermi level to the bulk's HSE06 band edges through the electrostatic potential in that middle, with spin–orbit coupling in the valence edge. It and the interface energy are means of the cell's two interfaces. The interface energy is against the bulk semiconductor and the strained contact, whose strain energy is the learned potential's, at the chemical potentials given, which are in the middle of any range that is left free, and against the pure element for any added atoms. That with no reservoir has each cell at the potentials that favour it least, of those that the two crystals allow. A relaxation has settled once its forces are under 0.12 eV/Å and the next step promises under 0.03 eV, or once they are under 0.35 eV/Å and two steps have gained under 0.03 eV.", "check_against_measurements": {"summary": "This method failed its comparison with measurements on such contacts. Against published hole barriers of 38 contacts on bare or terminated diamond, it was 0.62 eV off (root mean square), and 0.31 eV too high on average. The difference between two contacts or terminations was 0.66 eV off, which ties with the 0.67 eV of predicting none. Compounds and interface energies are unchecked. That comparison came before terminated faces were made to keep their order, and a rerun of most of those cases was no better. The calculated gap is 5.30 eV, against a measured 5.47 (as quoted by Baumann and Nemanich, Journal of Applied Physics 83, 2072, 1998). So these values are this method's, and aren't known to be a real contact's.", "properties": {}}, "notes": ["the interface energy includes the added atoms' binding, against their own gas or crystal, so it can be negative", "every interface is clean and at 0 K; the search lets the outer 3 to 4 Å of each crystal mix, which for a reactive metal can take up most or all of the contact, as that may be only 11 Å thick", "the search is short and can miss the lowest arrangement, and the barriers have no image lowering or band bending", "the k-mesh is shifted to leave out the zone's centre, so states at a band's very edge aren't sampled; a negative barrier means that the Fermi level lies in the band, and its size is rough", "VASP supplied the band edges' small steps from the k-mesh to the true extrema, and the spin–orbit shift", "each face has one terminating atom for each of its outer atoms, and the search favoured arrangements that keep that layer on it under the contact"], "electron_barrier_eV": 3.0, "hole_barrier_eV": 2.29, "hse06_band_gap_eV": 5.3, "interface_energy_J_per_m2": -0.5, "interface_energy_with_no_reservoir_J_per_m2": -0.41, "values_are": "means over the cells", "cells_without_a_result": 0, "barrier_standard_error_eV": 0.37, "barrier_standard_error_is": "from the 0.52 eV by which such a contact's cells usually scatter", "chemical_potentials_against_the_elements_eV": {"C": 0.0, "Ni": -0.19, "Ge": -0.39}, "cells": [{"contact_face": "(001)", "contact_strains_percent": [-0.3, -1.2], "area_angstrom2": 38.0, "formula": "C120Ge20Ni36O12", "electron_barrier_eV": 2.88, "hole_barrier_eV": 2.41, "interface_energy_J_per_m2": -0.63, "k_mesh": [6, 4, 1], "largest_force_eV_per_angstrom": 0.242, "relaxation_settled": true, "thickest_mixed_layer_angstrom": 0.0, "contact_atoms": 56, "contact_atoms_over_3.6_angstrom_from_the_semiconductors": 54, "structure_from_the_learned_potential": {"lattice_angstrom": [[5.035, 0.0, 0.0], [0.0, 7.553, 0.0], [0.703, -1.96, 38.547]], "species": ["Ni", "Ni", "Ni", "Ni", "Ge", "Ge", "Ni", "Ni", "Ni", "Ni", "Ge", "Ge", "O", "O", "O", "O", "O", "O", "C", "C", "C", "C", "C", "C", "C", "C", "C", "C", "C", "C", "C", "C", "C", "C", "C", "C", "C", "C", "C", "C", "C", "C", "C", "C", "C", "C", "C", "C", "C", "C", "C", "C", "C", "C", "C", "C", "C", "C", "C", "C", "C", "C", "C", "C", "C", "C", "C", "C", "C", "C", "C", "C", "C", "C", "C", "C", "C", "C", "C", "C", "C", "C", "C", "C", "C", "C", "C", "C", "C", "C", "C", "C", "C", "C", "C", "C", "C", "C", "C", "C", "C", "C", "C", "C", "C", "C", "C", "C", "C", "C", "C", "C", "C", "C", "C", "C", "C", "C", "C", "C", "C", "C", "C", "C", "C", "C", "C", "C", "C", "C", "C", "C", "C", "C", "C", "C", "C", "C", "O", "O", "O", "O", "O", "O", "Ge", "Ge", "Ni", "Ni", "Ni", "Ni", "Ge", "Ge", "Ni", "Ni", "Ni", "Ni", "Ge", "Ge", "Ni", "Ni", "Ni", "Ni", "Ge", "Ge", "Ni", "Ni", "Ni", "Ni", "Ge", "Ge", "Ni", "Ni", "Ni", "Ni", "Ge", "Ge", "Ni", "Ni", "Ni", "Ni", "Ge", "Ge", "Ni", "Ni", "Ni", "Ni", "Ge", "Ge"], "cartesian_positions_angstrom": [[1.79, 6.314, -14.53], [1.776, 2.536, -14.51], [4.279, 2.537, -14.167], [4.312, 6.314, -13.975], [3.087, 0.669, -13.228], [3.09, 4.405, -13.227], [0.718, 0.595, -12.919], [0.719, 4.477, -12.924], [2.497, 6.314, -12.086], [2.5, 2.538, -11.99], [-0.012, 2.538, -11.891], [0.157, 6.308, -11.532], [3.864, 6.303, -10.237], [1.334, 6.299, -10.112], [2.509, 1.215, -9.683], [2.522, 3.826, -9.689], [-0.004, 1.215, -9.68], [0.006, 3.811, -9.669], [4.217, 6.298, -8.895], [1.247, 1.244, -8.849], [1.262, 3.79, -8.847], [3.769, 1.244, -8.854], [3.775, 3.785, -8.852], [0.862, 6.298, -8.841], [3.81, 7.541, -8.019], [3.82, 5.045, -8.025], [1.26, 2.514, -8.006], [3.778, 2.513, -8.004], [1.219, 7.547, -7.995], [1.223, 5.044, -7.998], [2.516, 7.514, -7.148], [2.525, 5.062, -7.155], [2.52, 2.518, -7.119], [0.0, 2.518, -7.111], [0.002, 5.006, -7.077], [5.03, 0.027, -7.077], [2.52, 6.288, -6.235], [2.517, 1.25, -6.246], [2.522, 3.785, -6.24], [5.033, 6.292, -6.214], [5.033, 1.268, -6.207], [-0.001, 3.764, -6.206], [3.768, 1.258, -5.339], [1.26, 6.293, -5.338], [1.264, 3.775, -5.335], [1.265, 1.257, -5.339], [3.776, 6.295, -5.337], [3.773, 3.773, -5.333], [1.265, 2.513, -4.45], [3.776, -0.0, -4.448], [3.77, 2.515, -4.449], [1.261, 5.035, -4.449], [1.261, 7.552, -4.451], [3.774, 5.037, -4.45], [2.518, 0.0, -3.561], [2.518, 2.518, -3.561], [2.518, 5.036, -3.561], [0.0, 0.0, -3.561], [0.0, 2.518, -3.561], [0.0, 5.036, -3.561], [2.518, 1.259, -2.67], [2.518, 3.777, -2.67], [2.518, 6.294, -2.67], [0.0, 1.259, -2.67], [0.0, 3.777, -2.67], [5.036, 6.294, -2.67], [3.777, 6.294, -1.78], [3.777, 1.259, -1.78], [3.777, 3.777, -1.78], [1.259, 6.294, -1.78], [1.259, 1.259, -1.78], [1.259, 3.777, -1.78], [3.777, 7.553, -0.89], [3.777, 2.518, -0.89], [3.777, 5.036, -0.89], [1.259, 7.553, -0.89], [1.259, 2.518, -0.89], [1.259, 5.036, -0.89], [0.0, 5.036, 0.0], [0.0, 0.0, 0.0], [0.0, 2.518, 0.0], [2.518, 5.036, 0.0], [2.518, 0.0, 0.0], [2.518, 2.518, 0.0], [0.0, 6.294, 0.89], [0.0, 1.259, 0.89], [0.0, 3.777, 0.89], [2.518, 6.294, 0.89], [2.518, 1.259, 0.89], [2.518, 3.777, 0.89], [1.259, 3.777, 1.78], [1.259, 6.294, 1.78], [1.259, 1.259, 1.78], [3.777, 3.777, 1.78], [3.777, 6.294, 1.78], [3.777, 1.259, 1.78], [1.259, 5.036, 2.67], [1.259, 7.553, 2.67], [1.259, 2.518, 2.67], [3.777, 5.036, 2.67], [3.777, 7.553, 2.67], [3.777, 2.518, 2.67], [2.518, 2.518, 3.561], [2.518, 5.036, 3.561], [2.518, 0.0, 3.561], [5.036, 2.518, 3.561], [5.036, 5.036, 3.561], [5.036, 0.0, 3.561], [2.513, 3.777, 4.45], [-0.001, 1.261, 4.449], [0.003, 3.774, 4.449], [5.038, 6.295, 4.449], [2.513, 6.294, 4.449], [2.516, 1.258, 4.451], [3.777, 3.771, 5.323], [3.778, 1.26, 5.328], [3.776, 6.291, 5.322], [1.256, 6.29, 5.351], [1.256, 3.78, 5.353], [1.255, 1.25, 5.351], [3.775, 5.008, 6.194], [3.778, 0.02, 6.195], [3.774, 2.515, 6.222], [1.259, 2.516, 6.233], [1.254, 7.521, 6.26], [1.254, 5.061, 6.264], [2.55, 5.04, 7.114], [2.552, 7.542, 7.111], [5.032, 2.51, 7.122], [2.516, 2.511, 7.123], [4.998, 5.038, 7.137], [4.997, 7.543, 7.136], [2.915, 6.292, 7.959], [2.513, 3.79, 7.965], [5.036, 3.78, 7.969], [5.029, 1.247, 7.974], [2.518, 1.239, 7.968], [4.595, 6.292, 8.007], [3.778, 3.801, 8.79], [3.776, 1.226, 8.798], [1.26, 3.818, 8.802], [1.258, 1.215, 8.8], [2.435, 6.298, 9.226], [4.941, 6.294, 9.352], [3.61, 6.268, 10.642], [3.775, 2.472, 11.006], [1.263, 2.46, 11.086], [1.264, 6.242, 11.185], [3.051, 4.42, 12.022], [3.048, 0.534, 12.037], [0.685, 4.334, 12.333], [0.68, 0.598, 12.337], [4.492, 6.245, 13.081], [4.529, 2.471, 13.272], [1.995, 2.47, 13.613], [1.978, 6.246, 13.636], [3.254, 0.583, 14.408], [3.255, 4.355, 14.401], [0.586, 0.579, 14.732], [0.587, 4.359, 14.731], [3.891, 2.47, 15.692], [3.897, 6.244, 15.63], [1.211, 2.469, 15.991], [1.202, 6.245, 15.999], [2.48, 0.576, 16.769], [2.481, 4.362, 16.765], [5.0, 0.578, 17.261], [5.001, 4.358, 17.265], [3.726, 2.468, 18.042], [3.723, 6.244, 18.012], [1.374, 2.472, 18.369], [1.375, 6.238, 18.374], [3.101, 0.574, 19.285], [3.1, 4.362, 19.28], [0.75, 0.578, 19.613], [0.753, 4.355, 19.642], [4.51, 2.468, 20.393], [4.51, 6.242, 20.389], [1.995, 2.47, 20.886], [1.995, 6.238, 20.889], [3.265, 0.577, 21.662], [3.273, 4.354, 21.655], [0.585, 0.577, 21.962], [0.579, 4.354, 22.024], [3.888, 2.468, 22.924], [3.889, 6.24, 22.923], [1.221, 2.463, 23.248], [1.22, 6.244, 23.25]]}, "structure_relaxed_in_r2scan": {"lattice_angstrom": [[5.035, 0.0, 0.0], [0.0, 7.553, 0.0], [0.818, -1.923, 38.981]], "species": ["Ni", "Ni", "Ni", "Ni", "Ge", "Ge", "Ni", "Ni", "Ni", "Ni", "Ge", "Ge", "O", "O", "O", "O", "O", "O", "C", "C", "C", "C", "C", "C", "C", "C", "C", "C", "C", "C", "C", "C", "C", "C", "C", "C", "C", "C", "C", "C", "C", "C", "C", "C", "C", "C", "C", "C", "C", "C", "C", "C", "C", "C", "C", "C", "C", "C", "C", "C", "C", "C", "C", "C", "C", "C", "C", "C", "C", "C", "C", "C", "C", "C", "C", "C", "C", "C", "C", "C", "C", "C", "C", "C", "C", "C", "C", "C", "C", "C", "C", "C", "C", "C", "C", "C", "C", "C", "C", "C", "C", "C", "C", "C", "C", "C", "C", "C", "C", "C", "C", "C", "C", "C", "C", "C", "C", "C", "C", "C", "C", "C", "C", "C", "C", "C", "C", "C", "C", "C", "C", "C", "C", "C", "C", "C", "C", "C", "O", "O", "O", "O", "O", "O", "Ge", "Ge", "Ni", "Ni", "Ni", "Ni", "Ge", "Ge", "Ni", "Ni", "Ni", "Ni", "Ge", "Ge", "Ni", "Ni", "Ni", "Ni", "Ge", "Ge", "Ni", "Ni", "Ni", "Ni", "Ge", "Ge", "Ni", "Ni", "Ni", "Ni", "Ge", "Ge", "Ni", "Ni", "Ni", "Ni", "Ge", "Ge", "Ni", "Ni", "Ni", "Ni", "Ge", "Ge"], "cartesian_positions_angstrom": [[1.717, 6.298, -14.85], [1.663, 2.52, -14.865], [4.187, 2.521, -14.311], [4.229, 6.296, -14.217], [2.965, 0.615, -13.495], [2.967, 4.425, -13.491], [0.608, 0.518, -13.076], [0.612, 4.523, -13.076], [2.391, 6.298, -12.343], [2.374, 2.519, -12.401], [0.012, 2.522, -12.118], [0.108, 6.295, -11.574], [3.836, 6.296, -10.219], [1.303, 6.293, -10.128], [2.514, 1.199, -9.688], [2.518, 3.833, -9.686], [-0.003, 1.212, -9.685], [0.0, 3.818, -9.684], [4.207, 6.297, -8.91], [1.259, 1.236, -8.865], [1.262, 3.79, -8.864], [3.771, 1.244, -8.869], [3.775, 3.793, -8.868], [0.856, 6.29, -8.869], [3.816, 7.545, -8.027], [3.812, 5.048, -8.028], [1.256, 2.513, -8.018], [3.778, 2.518, -8.02], [1.223, 7.541, -8.008], [1.217, 5.038, -8.008], [2.52, 7.518, -7.157], [2.516, 5.061, -7.16], [2.518, 2.516, -7.132], [-0.002, 2.517, -7.116], [-0.007, 5.008, -7.084], [5.035, 0.022, -7.084], [2.519, 6.288, -6.244], [2.519, 1.25, -6.25], [2.52, 3.78, -6.249], [5.032, 6.291, -6.214], [5.034, 1.264, -6.216], [-0.002, 3.768, -6.214], [3.771, 1.258, -5.342], [1.261, 6.295, -5.341], [1.264, 3.778, -5.343], [1.264, 1.259, -5.343], [3.772, 6.292, -5.337], [3.77, 3.771, -5.34], [1.265, 2.519, -4.453], [3.774, 0.0, -4.45], [3.77, 2.514, -4.45], [1.261, 5.035, -4.451], [1.261, 7.554, -4.451], [3.774, 5.03, -4.45], [2.518, 0.0, -3.561], [2.518, 2.518, -3.561], [2.518, 5.036, -3.561], [0.0, 0.0, -3.561], [0.0, 2.518, -3.561], [0.0, 5.036, -3.561], [2.518, 1.259, -2.67], [2.518, 3.777, -2.67], [2.518, 6.294, -2.67], [0.0, 1.259, -2.67], [0.0, 3.777, -2.67], [5.036, 6.294, -2.67], [3.777, 6.294, -1.78], [3.777, 1.259, -1.78], [3.777, 3.777, -1.78], [1.259, 6.294, -1.78], [1.259, 1.259, -1.78], [1.259, 3.777, -1.78], [3.777, 7.553, -0.89], [3.777, 2.518, -0.89], [3.777, 5.036, -0.89], [1.259, 7.553, -0.89], [1.259, 2.518, -0.89], [1.259, 5.036, -0.89], [0.0, 5.036, 0.0], [0.0, 0.0, 0.0], [0.0, 2.518, 0.0], [2.518, 5.036, 0.0], [2.518, 0.0, 0.0], [2.518, 2.518, 0.0], [0.0, 6.294, 0.89], [0.0, 1.259, 0.89], [0.0, 3.777, 0.89], [2.518, 6.294, 0.89], [2.518, 1.259, 0.89], [2.518, 3.777, 0.89], [1.259, 3.777, 1.78], [1.259, 6.294, 1.78], [1.259, 1.259, 1.78], [3.777, 3.777, 1.78], [3.777, 6.294, 1.78], [3.777, 1.259, 1.78], [1.259, 5.036, 2.67], [1.259, 7.553, 2.67], [1.259, 2.518, 2.67], [3.777, 5.036, 2.67], [3.777, 7.553, 2.67], [3.777, 2.518, 2.67], [2.518, 2.518, 3.561], [2.518, 5.036, 3.561], [2.518, 0.0, 3.561], [5.036, 2.518, 3.561], [5.036, 5.036, 3.561], [5.036, 0.0, 3.561], [2.515, 3.776, 4.449], [0.002, 1.26, 4.449], [0.002, 3.775, 4.448], [5.04, 6.294, 4.451], [2.515, 6.294, 4.452], [2.514, 1.259, 4.45], [3.778, 3.769, 5.324], [3.777, 1.264, 5.325], [3.779, 6.294, 5.328], [1.258, 6.291, 5.358], [1.257, 3.786, 5.352], [1.256, 1.249, 5.355], [3.778, 5.008, 6.194], [3.779, 0.025, 6.196], [3.774, 2.516, 6.224], [1.256, 2.518, 6.231], [1.257, 7.522, 6.269], [1.256, 5.061, 6.271], [2.556, 5.045, 7.118], [2.555, 7.542, 7.118], [5.033, 2.513, 7.124], [2.514, 2.514, 7.124], [4.994, 5.049, 7.138], [4.996, 7.535, 7.138], [2.917, 6.294, 7.984], [2.519, 3.792, 7.969], [5.039, 3.79, 7.97], [5.034, 1.239, 7.974], [2.513, 1.239, 7.974], [4.601, 6.292, 8.028], [3.78, 3.814, 8.79], [3.775, 1.214, 8.793], [1.26, 3.828, 8.788], [1.254, 1.199, 8.794], [2.465, 6.296, 9.239], [4.967, 6.293, 9.338], [3.651, 6.282, 10.696], [3.721, 2.494, 11.206], [1.353, 2.495, 11.472], [1.349, 6.27, 11.418], [3.118, 4.49, 12.167], [3.111, 0.505, 12.175], [0.767, 4.398, 12.57], [0.763, 0.59, 12.566], [4.536, 6.271, 13.278], [4.585, 2.494, 13.396], [2.071, 2.491, 13.941], [2.015, 6.267, 13.924], [3.331, 0.592, 14.563], [3.333, 4.389, 14.56], [0.629, 0.602, 14.952], [0.629, 4.377, 14.953], [3.928, 2.49, 15.87], [3.931, 6.267, 15.839], [1.216, 2.489, 16.228], [1.214, 6.266, 16.231], [2.507, 0.598, 16.913], [2.508, 4.381, 16.911], [5.028, 0.599, 17.517], [5.027, 4.377, 17.517], [3.738, 2.486, 18.214], [3.735, 6.265, 18.198], [1.41, 2.491, 18.59], [1.406, 6.26, 18.594], [3.135, 0.595, 19.467], [3.139, 4.38, 19.462], [0.808, 0.6, 19.846], [0.811, 4.374, 19.859], [4.554, 2.488, 20.54], [4.555, 6.262, 20.539], [2.04, 2.489, 21.144], [2.039, 6.26, 21.146], [3.333, 0.598, 21.828], [3.334, 4.374, 21.826], [0.622, 0.598, 22.192], [0.62, 4.373, 22.216], [3.921, 2.484, 23.104], [3.921, 6.264, 23.101], [1.218, 2.496, 23.504], [1.216, 6.252, 23.504]]}}, {"contact_face": "(010)", "contact_strains_percent": [5.1, -1.2], "area_angstrom2": 38.0, "formula": "C120Ge16Ni32O12", "electron_barrier_eV": 3.13, "hole_barrier_eV": 2.17, "interface_energy_J_per_m2": -0.37, "rough_electron_barriers_at_the_semiconductors_upper_and_lower_faces_from_the_field_in_its_middle_eV": [3.7, 2.56], "k_mesh": [6, 4, 1], "largest_force_eV_per_angstrom": 0.285, "relaxation_settled": true, "thickest_mixed_layer_angstrom": 0.0, "contact_atoms": 48, "contact_atoms_over_3.6_angstrom_from_the_semiconductors": 37, "structure_from_the_learned_potential": {"lattice_angstrom": [[5.035, 0.0, 0.0], [0.0, 7.553, 0.0], [-0.069, -1.154, 35.508]], "species": ["Ni", "Ni", "Ge", "Ni", "Ni", "Ge", "Ge", "Ni", "Ni", "Ni", "Ni", "Ge", "O", "O", "O", "O", "O", "O", "C", "C", "C", "C", "C", "C", "C", "C", "C", "C", "C", "C", "C", "C", "C", "C", "C", "C", "C", "C", "C", "C", "C", "C", "C", "C", "C", "C", "C", "C", "C", "C", "C", "C", "C", "C", "C", "C", "C", "C", "C", "C", "C", "C", "C", "C", "C", "C", "C", "C", "C", "C", "C", "C", "C", "C", "C", "C", "C", "C", "C", "C", "C", "C", "C", "C", "C", "C", "C", "C", "C", "C", "C", "C", "C", "C", "C", "C", "C", "C", "C", "C", "C", "C", "C", "C", "C", "C", "C", "C", "C", "C", "C", "C", "C", "C", "C", "C", "C", "C", "C", "C", "C", "C", "C", "C", "C", "C", "C", "C", "C", "C", "C", "C", "C", "C", "C", "C", "C", "C", "O", "O", "O", "O", "O", "O", "Ge", "Ni", "Ni", "Ni", "Ni", "Ge", "Ge", "Ge", "Ni", "Ni", "Ni", "Ni", "Ni", "Ge", "Ni", "Ni", "Ni", "Ge", "Ni", "Ni", "Ge", "Ni", "Ge", "Ni", "Ni", "Ge", "Ni", "Ni", "Ni", "Ge", "Ni", "Ni", "Ge", "Ni", "Ge", "Ni"], "cartesian_positions_angstrom": [[1.422, 2.543, -13.795], [3.472, 4.782, -13.76], [4.135, 2.248, -13.645], [0.926, 5.228, -13.621], [4.044, 7.3, -13.58], [1.676, 0.122, -13.555], [2.252, 3.762, -12.01], [0.29, 1.114, -11.918], [2.811, 1.453, -11.909], [2.47, 6.162, -11.901], [4.858, 3.766, -11.911], [4.9, 6.233, -11.594], [1.185, 6.298, -10.201], [3.728, 6.316, -10.133], [0.036, 1.236, -9.722], [2.556, 1.21, -9.702], [5.009, 3.796, -9.699], [2.5, 3.835, -9.637], [0.82, 6.294, -8.882], [1.251, 1.245, -8.877], [3.784, 1.247, -8.874], [4.172, 6.299, -8.852], [3.78, 3.8, -8.848], [1.258, 3.786, -8.841], [1.222, 7.548, -8.028], [1.263, 2.511, -8.015], [3.818, 7.553, -8.007], [3.784, 2.518, -8.019], [1.203, 5.042, -8.014], [3.808, 5.049, -8.002], [2.513, 7.528, -7.156], [2.509, 5.062, -7.154], [2.523, 2.517, -7.125], [5.04, 2.519, -7.117], [0.003, 0.03, -7.083], [-0.007, 5.012, -7.075], [2.509, 1.253, -6.244], [2.514, 6.293, -6.243], [2.52, 3.787, -6.243], [0.003, 6.297, -6.211], [5.029, 1.268, -6.211], [0.002, 3.771, -6.205], [1.257, 1.267, -5.335], [3.763, 1.259, -5.337], [3.775, 6.296, -5.338], [1.26, 6.296, -5.336], [3.772, 3.776, -5.333], [1.268, 3.772, -5.336], [3.77, 2.518, -4.448], [1.261, 5.036, -4.449], [1.261, 0.002, -4.45], [3.774, 0.001, -4.448], [3.774, 5.038, -4.447], [1.267, 2.521, -4.442], [2.518, 0.0, -3.561], [2.518, 2.518, -3.561], [2.518, 5.036, -3.561], [0.0, 0.0, -3.561], [0.0, 2.518, -3.561], [0.0, 5.036, -3.561], [2.518, 1.259, -2.67], [2.518, 3.777, -2.67], [2.518, 6.294, -2.67], [0.0, 1.259, -2.67], [0.0, 3.777, -2.67], [5.036, 6.294, -2.67], [3.777, 6.294, -1.78], [3.777, 1.259, -1.78], [3.777, 3.777, -1.78], [1.259, 6.294, -1.78], [1.259, 1.259, -1.78], [1.259, 3.777, -1.78], [3.777, 7.553, -0.89], [3.777, 2.518, -0.89], [3.777, 5.036, -0.89], [1.259, 7.553, -0.89], [1.259, 2.518, -0.89], [1.259, 5.036, -0.89], [0.0, 5.036, 0.0], [0.0, 0.0, 0.0], [0.0, 2.518, 0.0], [2.518, 5.036, 0.0], [2.518, 0.0, 0.0], [2.518, 2.518, 0.0], [0.0, 6.294, 0.89], [0.0, 1.259, 0.89], [0.0, 3.777, 0.89], [2.518, 6.294, 0.89], [2.518, 1.259, 0.89], [2.518, 3.777, 0.89], [1.259, 3.777, 1.78], [1.259, 6.294, 1.78], [1.259, 1.259, 1.78], [3.777, 3.777, 1.78], [3.777, 6.294, 1.78], [3.777, 1.259, 1.78], [1.259, 5.036, 2.67], [1.259, 7.553, 2.67], [1.259, 2.518, 2.67], [3.777, 5.036, 2.67], [3.777, 7.553, 2.67], [3.777, 2.518, 2.67], [2.518, 2.518, 3.561], [2.518, 5.036, 3.561], [2.518, 0.0, 3.561], [5.036, 2.518, 3.561], [5.036, 5.036, 3.561], [5.036, 0.0, 3.561], [-0.006, 1.261, 4.446], [2.51, 1.262, 4.447], [5.031, 3.778, 4.453], [-0.0, 6.291, 4.45], [2.516, 3.778, 4.458], [2.515, 6.289, 4.454], [1.251, 1.278, 5.331], [3.771, 1.25, 5.335], [3.779, 6.291, 5.348], [1.253, 3.777, 5.345], [3.779, 3.786, 5.351], [1.253, 6.285, 5.345], [3.772, 2.496, 6.204], [1.252, 0.033, 6.183], [3.78, 7.525, 6.249], [1.246, 4.979, 6.252], [3.775, 5.083, 6.263], [1.245, 2.55, 6.253], [2.476, 7.556, 7.091], [2.542, 2.529, 7.111], [0.045, 7.548, 7.114], [4.997, 2.526, 7.136], [2.506, 5.033, 7.148], [-0.003, 5.035, 7.189], [2.514, 1.263, 7.932], [-0.002, 1.254, 7.937], [2.13, 6.307, 7.949], [0.433, 6.304, 7.989], [2.871, 3.779, 8.004], [4.597, 3.769, 8.04], [3.803, 1.221, 8.741], [1.3, 1.284, 8.794], [2.591, 6.399, 9.229], [2.404, 3.726, 9.267], [0.104, 6.405, 9.314], [4.897, 3.634, 9.35], [1.426, 6.463, 10.685], [3.533, 3.427, 10.751], [1.029, 4.068, 10.793], [3.847, 6.241, 10.884], [1.401, 1.3, 10.902], [4.008, 1.115, 11.026], [4.629, 4.826, 12.55], [2.144, 2.801, 12.586], [2.247, 5.222, 12.595], [0.27, 7.335, 12.631], [2.751, 0.169, 12.73], [4.843, 2.467, 12.715], [3.38, 3.563, 14.48], [1.564, 6.518, 14.496], [3.945, 6.145, 14.448], [1.425, 1.455, 14.461], [0.875, 4.092, 14.479], [4.104, 1.055, 14.478], [0.274, 7.351, 16.319], [2.788, 0.27, 16.313], [2.089, 2.768, 16.317], [2.263, 5.209, 16.33], [4.607, 4.845, 16.316], [4.775, 2.4, 16.318], [3.39, 3.572, 18.158], [1.581, 6.542, 18.162], [3.931, 6.173, 18.155], [1.411, 1.436, 18.162], [0.869, 4.055, 18.159], [4.096, 1.06, 18.158], [0.287, 7.293, 20.013], [2.816, 0.246, 19.99], [2.071, 2.799, 19.984], [2.238, 5.244, 20.038], [4.619, 4.872, 20.008], [4.758, 2.4, 19.986]]}, "structure_relaxed_in_r2scan": {"lattice_angstrom": [[5.035, 0.0, 0.0], [0.0, 7.553, 0.0], [-0.099, -1.17, 35.751]], "species": ["Ni", "Ni", "Ge", "Ni", "Ni", "Ge", "Ge", "Ni", "Ni", "Ni", "Ni", "Ge", "O", "O", "O", "O", "O", "O", "C", "C", "C", "C", "C", "C", "C", "C", "C", "C", "C", "C", "C", "C", "C", "C", "C", "C", "C", "C", "C", "C", "C", "C", "C", "C", "C", "C", "C", "C", "C", "C", "C", "C", "C", "C", "C", "C", "C", "C", "C", "C", "C", "C", "C", "C", "C", "C", "C", "C", "C", "C", "C", "C", "C", "C", "C", "C", "C", "C", "C", "C", "C", "C", "C", "C", "C", "C", "C", "C", "C", "C", "C", "C", "C", "C", "C", "C", "C", "C", "C", "C", "C", "C", "C", "C", "C", "C", "C", "C", "C", "C", "C", "C", "C", "C", "C", "C", "C", "C", "C", "C", "C", "C", "C", "C", "C", "C", "C", "C", "C", "C", "C", "C", "C", "C", "C", "C", "C", "C", "O", "O", "O", "O", "O", "O", "Ge", "Ni", "Ni", "Ni", "Ni", "Ge", "Ge", "Ge", "Ni", "Ni", "Ni", "Ni", "Ni", "Ge", "Ni", "Ni", "Ni", "Ge", "Ni", "Ni", "Ge", "Ni", "Ge", "Ni", "Ni", "Ge", "Ni", "Ni", "Ni", "Ge", "Ni", "Ni", "Ge", "Ni", "Ge", "Ni"], "cartesian_positions_angstrom": [[1.4, 2.566, -13.959], [3.459, 4.73, -13.933], [4.134, 2.188, -13.809], [0.894, 5.211, -13.78], [4.046, 7.251, -13.705], [1.68, 0.134, -13.678], [2.208, 3.772, -12.167], [0.293, 1.118, -12.046], [2.808, 1.492, -12.06], [2.508, 6.112, -12.093], [4.81, 3.771, -12.068], [4.935, 6.258, -11.648], [1.211, 6.291, -10.184], [3.745, 6.297, -10.139], [0.025, 1.223, -9.722], [2.539, 1.212, -9.709], [5.017, 3.808, -9.718], [2.506, 3.838, -9.642], [0.838, 6.29, -8.899], [1.251, 1.24, -8.878], [3.776, 1.24, -8.881], [4.181, 6.293, -8.879], [3.78, 3.795, -8.858], [1.258, 3.793, -8.855], [1.22, 7.541, -8.028], [1.256, 2.514, -8.023], [3.819, 7.545, -8.02], [3.779, 2.514, -8.025], [1.214, 5.044, -8.014], [3.815, 5.046, -8.009], [2.517, 7.533, -7.167], [2.517, 5.061, -7.155], [2.518, 2.512, -7.129], [5.034, 2.513, -7.118], [0.001, 0.034, -7.087], [-0.001, 5.007, -7.08], [2.518, 1.25, -6.244], [2.517, 6.299, -6.254], [2.518, 3.781, -6.247], [0.0, 6.297, -6.221], [5.034, 1.268, -6.211], [0.0, 3.765, -6.213], [1.262, 1.261, -5.338], [3.771, 1.258, -5.335], [3.772, 6.295, -5.347], [1.263, 6.295, -5.346], [3.772, 3.779, -5.339], [1.264, 3.775, -5.34], [3.77, 2.52, -4.451], [1.262, 5.037, -4.452], [1.262, -0.002, -4.452], [3.774, -0.005, -4.45], [3.774, 5.04, -4.45], [1.265, 2.519, -4.449], [2.518, 0.0, -3.561], [2.518, 2.518, -3.561], [2.518, 5.036, -3.561], [0.0, 0.0, -3.561], [0.0, 2.518, -3.561], [0.0, 5.036, -3.561], [2.518, 1.259, -2.67], [2.518, 3.777, -2.67], [2.518, 6.294, -2.67], [0.0, 1.259, -2.67], [0.0, 3.777, -2.67], [5.036, 6.294, -2.67], [3.777, 6.294, -1.78], [3.777, 1.259, -1.78], [3.777, 3.777, -1.78], [1.259, 6.294, -1.78], [1.259, 1.259, -1.78], [1.259, 3.777, -1.78], [3.777, 7.553, -0.89], [3.777, 2.518, -0.89], [3.777, 5.036, -0.89], [1.259, 7.553, -0.89], [1.259, 2.518, -0.89], [1.259, 5.036, -0.89], [0.0, 5.036, 0.0], [0.0, 0.0, 0.0], [0.0, 2.518, 0.0], [2.518, 5.036, 0.0], [2.518, 0.0, 0.0], [2.518, 2.518, 0.0], [0.0, 6.294, 0.89], [0.0, 1.259, 0.89], [0.0, 3.777, 0.89], [2.518, 6.294, 0.89], [2.518, 1.259, 0.89], [2.518, 3.777, 0.89], [1.259, 3.777, 1.78], [1.259, 6.294, 1.78], [1.259, 1.259, 1.78], [3.777, 3.777, 1.78], [3.777, 6.294, 1.78], [3.777, 1.259, 1.78], [1.259, 5.036, 2.67], [1.259, 7.553, 2.67], [1.259, 2.518, 2.67], [3.777, 5.036, 2.67], [3.777, 7.553, 2.67], [3.777, 2.518, 2.67], [2.518, 2.518, 3.561], [2.518, 5.036, 3.561], [2.518, 0.0, 3.561], [5.036, 2.518, 3.561], [5.036, 5.036, 3.561], [5.036, 0.0, 3.561], [-0.002, 1.26, 4.444], [2.513, 1.26, 4.444], [5.032, 3.778, 4.453], [-0.002, 6.292, 4.453], [2.514, 3.778, 4.456], [2.513, 6.29, 4.454], [1.254, 1.276, 5.331], [3.775, 1.248, 5.33], [3.775, 6.299, 5.345], [1.253, 3.773, 5.344], [3.776, 3.786, 5.348], [1.253, 6.279, 5.345], [3.772, 2.491, 6.197], [1.254, 0.028, 6.181], [3.777, 7.533, 6.25], [1.256, 4.973, 6.256], [3.775, 5.088, 6.255], [1.252, 2.546, 6.257], [2.474, 7.55, 7.101], [2.547, 2.523, 7.116], [0.045, 7.549, 7.115], [4.993, 2.531, 7.131], [2.515, 5.034, 7.156], [-0.003, 5.034, 7.182], [2.518, 1.256, 7.939], [-0.002, 1.261, 7.936], [2.121, 6.303, 7.962], [0.416, 6.3, 7.984], [2.894, 3.773, 8.0], [4.601, 3.772, 8.044], [3.793, 1.208, 8.739], [1.277, 1.288, 8.803], [2.554, 6.406, 9.239], [2.409, 3.719, 9.249], [0.05, 6.391, 9.285], [4.919, 3.647, 9.344], [1.347, 6.403, 10.67], [3.501, 3.418, 10.761], [1.003, 4.049, 10.874], [3.764, 6.307, 11.0], [1.379, 1.286, 10.927], [4.001, 1.122, 11.053], [4.592, 4.828, 12.574], [2.127, 2.821, 12.618], [2.22, 5.249, 12.676], [0.282, 7.352, 12.691], [2.736, 0.22, 12.786], [4.829, 2.463, 12.761], [3.338, 3.498, 14.543], [1.575, 6.557, 14.548], [3.949, 6.121, 14.483], [1.435, 1.512, 14.5], [0.819, 4.156, 14.529], [4.128, 1.035, 14.528], [0.267, 7.273, 16.39], [2.783, 0.338, 16.368], [2.014, 2.814, 16.38], [2.214, 5.257, 16.392], [4.53, 4.81, 16.377], [4.731, 2.354, 16.383], [3.327, 3.509, 18.233], [1.582, 6.569, 18.252], [3.91, 6.119, 18.242], [1.386, 1.471, 18.224], [0.806, 4.117, 18.239], [4.102, 1.008, 18.228], [0.262, 7.203, 20.127], [2.786, 0.3, 20.052], [1.984, 2.814, 20.064], [2.169, 5.263, 20.153], [4.54, 4.83, 20.107], [4.682, 2.335, 20.072]]}}], "notes_on_the_results": {"notes": ["the search could add or remove atoms at the chemical potentials given, as if from a reservoir, and the interface energy includes what that gained; had the two crystals been their only source, with pure elements left over, the same cells would give −0.41 J/m², or less if those elements reacted in turn"]}, "run_times": ["structure search with the learned potential PET-MAD, 2 runs (180 to 188 atoms): 1,669 to 1,793 s each on 16 vCPUs (AMD EPYC).", "r²SCAN relaxation in our DFT code, 2 runs (180 to 188 atoms): 385 to 619 s each on 16 vCPUs (AMD EPYC).", "r²SCAN single point in our DFT code, 2 runs (180 to 188 atoms): 538 to 900 s each on 16 vCPUs (AMD EPYC)."]}